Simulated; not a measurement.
{"material": "amorphous Ge₄₀Si₁₄Se₂₄.₄Te₂₁.₆", "family": "chalcogenide glasses", "design": {"Ge": 40, "As": 0, "Sb": 0, "Si": 14, "Ga": 0, "chalcogens": {"Se": 53, "Te": 47}}, "nominal_atomic_percent": {"Ge": 40, "Si": 14, "Se": 24.38, "Te": 21.62}, "method": "A learned potential (a NEP fitted to r²SCAN-D3) cooled 16 melts of about 400 atoms from 1400 K at 0.5 K/ps in LAMMPS. The melts were cooled under 0.1 GPa, which was then released. The densities and neighbours are the potential's, at 300 K, over the 16 that stayed amorphous. The mean coordination counts an atom's neighbours, which lie within 1.18 times the sum of the covalent radii. The neighbours are counted in the same way. The rest are means over small cells, which the potential quenched faster. r²SCAN-D3 in the DFT code relaxed the atoms without spin, in a cell whose volume the potential had set, and HSE06 was run on the result. A gap lies between a cell's highest filled and lowest empty levels at Γ. The gap without tail states leaves about four orbitals per hundred atoms out of each band. The formation energy is from the elements' crystals, with no correction. The quench is many orders of magnitude faster than any real melt's, and the glass has no hydrogen or pores, so a deposited film may be denser or lighter. This composition may crystallise or unmix when it is really melted. In tests r²SCAN-D3 lowered the potential's resting cells by 20 to 75 meV/atom, so the potential's structures are approximate.", "check_against_measurements": {"summary": "This method's density was compared with 44 bulk chalcogenide glasses. It was 5% low on average and 12% low at worst, and a change between any two was off by 4.4% (root mean square). Between like glasses of one series it did no better than keeping the volume of an atom constant. The error follows the composition, for a reason that is unchecked. Ge–As–Se glasses with at most 25% Ge and at least 60% Se were 6 to 10% too light and GeS₂ 12%, while selenides with 33 to 40% Ge were within 2%, glasses with Ga within about 3%, and tellurides 0 to 5% too light. The number density is the same quantity over the known mean mass, so it has the same errors. No deposited film was compared, and nor was any gap, formation energy or coordination number.", "properties": {"density": {"bar": "met", "least_change_taken_as_resolved": "13%"}, "number density": {"bar": "met", "least_change_taken_as_resolved": "13%"}}}, "density_g_per_cm3": {"mean": 4.547, "standard_error": 0.011}, "atoms_per_nm3": {"mean": 34.306, "standard_error": 0.084}, "mean_coordination": {"mean": 3.119, "standard_error": 0.006}, "formation_energy_ev_per_atom": {"mean": -0.032, "standard_error": 0.006}, "r2scan_gap_ev": {"mean": 0.564, "standard_error": 0.062}, "r2scan_gap_without_tail_states_ev": {"mean": 1.261, "standard_error": 0.017}, "hse06_gap_ev": {"mean": 0.788, "standard_error": 0.079}, "hse06_gap_without_tail_states_ev": {"mean": 1.595, "standard_error": 0.017}, "each_glass_density_g_per_cm3": [4.507, 4.53, 4.622, 4.488, 4.554, 4.544, 4.582, 4.506, 4.572, 4.531, 4.504, 4.566, 4.514, 4.508, 4.59, 4.64], "neighbours": {"Ge": {"Ge": {"number": 1.748, "distance_angstrom": 2.524}, "Si": {"number": 0.311, "distance_angstrom": 2.427}, "Se": {"number": 0.699, "distance_angstrom": 2.495}, "Te": {"number": 1.011, "distance_angstrom": 2.728}}, "Si": {"Ge": {"number": 0.89, "distance_angstrom": 2.427}, "Si": {"number": 0.493, "distance_angstrom": 2.372}, "Se": {"number": 1.796, "distance_angstrom": 2.303}, "Te": {"number": 0.82, "distance_angstrom": 2.55}}, "Se": {"Ge": {"number": 1.147, "distance_angstrom": 2.495}, "Si": {"number": 1.031, "distance_angstrom": 2.303}, "Te": {"number": 0.001, "distance_angstrom": 2.843}}, "Te": {"Ge": {"number": 1.871, "distance_angstrom": 2.728}, "Si": {"number": 0.531, "distance_angstrom": 2.55}, "Se": {"number": 0.001, "distance_angstrom": 2.843}, "Te": {"number": 0.004, "distance_angstrom": 2.9}}}, "small_cells": {"asked": 6, "relaxed": 6, "with_hse06": 6, "whose_relaxation_ended_early": 0, "with_crystalline_order": 0}, "run_times": ["a learned potential's quench at 0.5 K/ps in LAMMPS, 4 melts to a run, 4 runs (398 to 402 atoms): 4,725 to 7,957 s each on 4 vCPUs (AMD EPYC).", "a learned potential's quench of 6 small cells in LAMMPS (78 atoms): 178 s on 4 vCPUs (AMD EPYC).", "r²SCAN-D3 relaxation, 6 runs (78 to 80 atoms): 106 to 438 s each on 16 vCPUs (AMD EPYC, Intel Xeon).", "r²SCAN-D3 single point, 6 runs (78 to 80 atoms): 7 to 20 s each on 16 vCPUs (AMD EPYC, Intel Xeon).", "HSE06 single point, 6 runs (78 to 80 atoms): 25 to 78 s each on 16 vCPUs (AMD EPYC, Intel Xeon)."]}